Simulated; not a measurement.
{"formula": "FeCu2Al3", "space_group": "P4/mmm", "property": "relaxed structure and formation energy", "method": {"name": "r²SCAN", "program": "dft", "known_error": "On magnetic metals in our tests, it missed measured formation enthalpies by 0.08 eV per atom and volumes by 2% on average. Its competing phases and elements may have used one too. Put on one zero, their energies agreed within 0.13 meV per atom in nine of ten, but about one magnetic run in fifty ended in another state."}, "notes": ["A learned potential took the relaxation's first steps, and DFT finished it. No distortion of lower symmetry was looked for, except any that an order of spins or orbitals brings, so the crystal may be unstable against one.", "The hull is built from a list of measured and predicted phases of these elements, in the same method. Most of those were relaxed by a learned potential and then loosely by DFT, which in a few left the potential's cell as it was.", "In our tests the cohesive energies of 22 transition metals missed by 0.4 eV per atom on average, and a compound carries its elements' errors in proportion.", "The states at the Fermi level are averaged over about 0.1 eV.", "A label such as Al1 counts that element's sites, in the structure's order.", "The formation energy is relative to ferromagnetic bcc Fe, fcc Cu and fcc Al.", "r²SCAN puts the magnetic metals Cr, Fe and Co too low in energy beside many of their compounds, so one that has been made can seem unstable, most of all where that element is among its competing phases. In our tests, the formation energies of CoSb, Co₂P, Zr₂Co, HfCo₂, FeGe, FeSi and Cr₃Si lay about 0.1 to 0.2 eV per atom above measured ones, but those of Pt's alloys with Cr or Fe (CrPt₃, FePt, FePt₃ and Fe₃Pt) lay about as far below."], "caution": "Some of these results are doubtful; see the notes after them.", "structure": {"cell": {"a": 2.916, "c": 8.788}, "sites": [["Fe", "1a", 0, 0, 0], ["Cu", "2g", 0, 0, 0.3265], ["Al", "1d", 0.5, 0.5, 0.5], ["Al", "2h", 0.5, 0.5, 0.151]], "relaxed_in": "r²SCAN", "before_relaxation": {"source": "a guess, made by putting other elements into another crystal's structure, and relaxing or resizing it with learned potentials", "space_group": "P4/mmm", "cell": {"a": 2.9, "c": 8.798}, "sites": [["Fe", "1a", 0, 0, 0], ["Cu", "2g", 0, 0, 0.3253], ["Al", "1d", 0.5, 0.5, 0.5], ["Al", "2h", 0.5, 0.5, 0.1507]]}}, "values": {"formation_energy_eV_per_atom": -0.248, "energy_above_hull_meV_per_atom": 5, "cohesive_energy_eV_per_atom": 4.12, "band_gap_eV": 0.0, "states_at_fermi_level_per_eV_per_atom": 0.17, "unenhanced_sommerfeld_coefficient_mJ_per_K2_per_mol_of_atoms": 0.4, "density_g_per_cm3": 5.86, "volume_Å3_per_atom": 12.46, "magnetic_order": "antiferromagnetic", "kind_of_order_is_decided_in_this_method": true, "net_moment_μB_per_formula_unit": 0.0, "dimensions_of_bonding": 3, "is_polar": false, "nearest_neighbours_Å": {"Fe–Al": 2.45, "Cu–Al": 2.56}, "neighbours": {"Fe": "8 Al at 2.45 Å, 2 Cu at 2.87 Å and 4 Fe at 2.92 Å", "Cu": "8 Al (4 at 2.56 and 4 at 2.58 Å), 1 Fe at 2.87 Å and 4 Cu at 2.92 Å", "Al1": "8 Cu at 2.56 Å and 4 Al at 2.92 Å", "Al2": "4 Fe at 2.45 Å, 4 Cu at 2.58 Å and 5 Al (1 at 2.65 and 4 at 2.92 Å)"}, "lowest_mixture_of_other_formulas": [{"formula": "FeCuAl2", "space_group": "P4/mmm", "share_of_atoms": 0.429, "formation_energy_eV_per_atom": -0.254, "structure_is_from": "Alexandria"}, {"formula": "FeCu2Al4", "space_group": "R-3m", "share_of_atoms": 0.417, "formation_energy_eV_per_atom": -0.259, "structure_is_by_analogy": true}, {"formula": "Cu9Al4", "space_group": "P-43m", "share_of_atoms": 0.155, "formation_energy_eV_per_atom": -0.23, "structure_is_from": "the Materials Project"}], "energy_above_that_mixture_meV_per_atom": 5}, "notes_on_the_results": {"notes": ["Another structure of this formula, one from Alexandria in space group Cmmm, lies 4 meV per atom above the crystal, which counts as a tie, and has nearly the same volume.", "The relaxed crystal is itself among the listed phases, one built by analogy with a form of FeCo₂Al₃.", "DFT often gives a metal weak moments that the real one lacks, so this one's may not be real.", "Its electrons could fill whole bands, but these overlap the next by at least 1.53 eV."]}, "run_times": {"relaxation_and_ground_state": ["The learned potential PET-OMat, first guess at the structure, which DFT may not use (6 atoms): 12 s on 4 vCPUs (AMD EPYC).", "r²SCAN single point, 18 runs: from 6 s (6 atoms, 588 k-points, light settings) to 33 s (12 atoms, 392 k-points, spin-polarised, light settings) on 4 vCPUs (AMD EPYC), summing to 4.0 min.", "r²SCAN single point, 7 runs (spin-polarised): from 11 s (12 atoms, 576 k-points) to 31 s (24 atoms, 192 k-points, light settings) on 16 vCPUs (AMD EPYC), summing to 2.0 min.", "r²SCAN relaxation, 2 runs (6 atoms, 486 k-points, spin-polarised, 7 steps): 19 to 23 s each on 4 vCPUs (AMD EPYC).", "r²SCAN relaxation, 6 runs: from 8 s (6 atoms, 1,152 k-points, 5 steps) to 14 s (6 atoms, 1,152 k-points, spin-polarised, 5 steps) on 16 vCPUs (AMD EPYC), summing to 69 s.", "r²SCAN single point with band energies (12 atoms, 576 k-points, bands at 157 k-points, spin-polarised): 19 s on 16 vCPUs (AMD EPYC).", "Together these used 75 vCPU-minutes."]}}